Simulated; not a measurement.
{"formula": "Cs3Mo2Br9", "space_group": "P6_3/mmc", "property": "phonon spectrum", "method": {"name": "harmonic phonons by finite displacements in r²SCAN+U+rVV10", "program": "The DFT code for the forces and phonopy 4.13 for the interpolation, with our own scripts for the force constants and sums", "known_error": "In our tests of r²SCAN on magnetic insulators, mostly with a U, the highest optical frequency at Γ, without any longitudinal shift, was typically 1% from the measured one and at worst 35% (17 crystals), and the entropy, which lacks the spins' part, up to 22% too low (4)."}, "notes": ["The force constants are from frozen waves at 6 distinct wavevectors, on a superlattice that is at least 15 Å across.", "Its magnetic state has less symmetry than its space group, as has any distortion that comes with it, which can split modes, and where it makes two kinds of one named point, the softer is listed.", "The LO–TO splitting is from Born charges and ε∞ found by perturbation theory with PBEsol+U, on the crystal as relaxed in PBEsol+U, with a U of 4.38 eV on Mo, so the longitudinal modes and the highest frequency are less sure than the rest.", "The optical frequencies at Γ are without the shift of the longitudinal modes.", "The sums over the modes are given whether or not the crystal survives to each temperature, and leave out anharmonicity, thermal expansion and the spins' part.", "An instability between the calculated wavevectors could be missed, as could a weak one to a uniform strain.", "The Debye temperature is that of a Debye spectrum with the same mean frequency, and can lie far from the usual one, which rests on the sound waves.", "The dispersion's lines are in the reciprocal axes of the conventional cell, and run from Γ up to the wave that doubles the primitive cell. A point with * is interpolated, which is least sure for the lowest branches, and can make a real mode imaginary. At ζ = 0 the longitudinal modes have their shift for that direction. The moments make some equivalent directions unlike. Each line is only one of those, and its indices don't say which.", "The remaining notes are on the crystal's structure and ground state.", "r²SCAN+U+rVV10 can choose the wrong magnetic order, or give one to a crystal that really has none."], "caution": "The crystal's structure or ground state is in some doubt; see the notes after the results.", "values": {"has_imaginary_modes": false, "highest_frequency_cm-1": 254, "optical_frequencies_at_gamma_cm-1": [20, 20, 21, 21, 33, 34, 34, 42, 44, 44, 47, 47, 47, 48, 49, 50, 50, 51, 52, 55, 56, 56, 56, 58, 58, 58, 58, 59, 62, 62, 62, 67, 67, 79, 80, 82, 83, 83, 83, 86, 87, 92, 92, 95, 95, 103, 103, 104, 105, 105, 106, 106, 107, 107, 107, 112, 112, 130, 130, 130, 130, 158, 158, 159, 159, 163, 166, 178, 179, 225, 226, 229, 229, 230, 240, 240, 243, 243, 245, 248, 248], "highest_longitudinal_frequency_at_gamma_cm-1": 253, "frequencies_at_zone_boundary_cm-1": {"A": [10, 10, 10, 10, 21, 21, 30, 30, 30, 30, 44, 44, 46, 46, 46, 46, 48, 48, 51, 51, 52, 52, 53, 53, 59, 59, 59, 59, 60, 60, 61, 61, 65, 65, 65, 65, 80, 80, 82, 82, 84, 84, 85, 85, 94, 94, 94, 94, 104, 104, 104, 104, 106, 106, 107, 107, 107, 107, 112, 112, 130, 130, 130, 130, 158, 158, 158, 158, 166, 166, 179, 179, 227, 227, 227, 227, 242, 242, 242, 242, 245, 245, 248, 248], "M": [23, 28, 31, 32, 34, 39, 40, 40, 41, 43, 45, 45, 47, 48, 50, 51, 51, 52, 53, 53, 54, 54, 57, 58, 58, 59, 60, 60, 62, 63, 64, 67, 68, 68, 71, 72, 74, 76, 80, 84, 85, 86, 87, 87, 88, 90, 93, 93, 100, 101, 101, 102, 103, 104, 104, 105, 105, 107, 108, 108, 130, 130, 132, 132, 158, 159, 161, 162, 164, 165, 174, 174, 222, 225, 225, 228, 229, 237, 238, 239, 239, 242, 247, 254], "L": [27, 27, 29, 29, 38, 38, 40, 40, 42, 42, 45, 45, 49, 49, 49, 49, 52, 52, 54, 54, 56, 56, 56, 56, 58, 58, 59, 59, 64, 64, 64, 64, 70, 70, 71, 71, 75, 75, 82, 82, 86, 86, 88, 88, 90, 90, 93, 93, 101, 101, 102, 102, 104, 104, 105, 105, 105, 105, 108, 108, 130, 130, 132, 132, 158, 158, 162, 162, 165, 165, 174, 174, 224, 224, 226, 226, 232, 232, 239, 239, 240, 240, 252, 252]}, "dispersion_cm-1": {"(ζ, 0, 0)": {"ζ = 0": [0, 0, 0, 20, 20, 21, 21, 33, 34, 35, 42, 44, 44, 47, 47, 47, 47, 49, 50, 50, 51, 52, 55, 56, 56, 56, 58, 58, 58, 59, 62, 62, 62, 65, 67, 73, 79, 80, 82, 83, 83, 83, 86, 87, 92, 93, 95, 95, 103, 103, 104, 105, 105, 106, 106, 107, 107, 108, 112, 112, 130, 130, 130, 130, 158, 158, 159, 159, 163, 166, 178, 179, 225, 226, 229, 229, 230, 240, 240, 243, 245, 248, 248, 253], "ζ = 1/4*": [14, 18, 26, 27, 28, 32, 35, 37, 39, 42, 43, 43, 46, 48, 48, 49, 49, 49, 51, 51, 51, 52, 54, 54, 55, 58, 59, 61, 61, 63, 63, 64, 65, 66, 67, 73, 76, 78, 82, 84, 84, 85, 86, 87, 91, 93, 93, 95, 102, 102, 103, 104, 104, 105, 106, 106, 106, 107, 109, 110, 130, 130, 131, 131, 158, 159, 161, 162, 162, 164, 177, 177, 224, 225, 228, 229, 229, 239, 239, 242, 243, 243, 245, 254], "ζ = 1/2": [23, 28, 31, 32, 34, 39, 40, 40, 41, 43, 45, 45, 47, 48, 50, 51, 51, 52, 53, 53, 54, 54, 57, 58, 58, 59, 60, 60, 62, 63, 64, 67, 68, 68, 71, 72, 74, 76, 80, 84, 85, 86, 87, 87, 88, 90, 93, 93, 100, 101, 101, 102, 103, 104, 104, 105, 105, 107, 108, 108, 130, 130, 132, 132, 158, 159, 161, 162, 164, 165, 174, 174, 222, 225, 225, 228, 229, 237, 238, 239, 239, 242, 247, 254]}, "(ζ, ζ, 0)": {"ζ = 0": [0, 0, 0, 20, 20, 21, 21, 33, 34, 35, 42, 44, 44, 47, 47, 47, 47, 49, 50, 50, 51, 52, 55, 56, 56, 56, 58, 58, 58, 59, 62, 62, 62, 65, 67, 73, 79, 80, 82, 83, 83, 83, 86, 87, 92, 93, 95, 95, 103, 103, 104, 105, 105, 106, 106, 107, 107, 108, 112, 112, 130, 130, 130, 130, 158, 158, 159, 159, 163, 166, 178, 179, 225, 226, 229, 229, 230, 240, 240, 243, 245, 248, 248, 253], "ζ = 1/3*": [28, 29, 35, 39, 39, 40, 40, 42, 42, 44, 44, 45, 45, 46, 48, 52, 53, 53, 53, 54, 54, 56, 57, 57, 59, 60, 60, 60, 62, 62, 66, 67, 67, 69, 69, 70, 75, 75, 83, 83, 83, 88, 88, 88, 90, 91, 91, 92, 101, 101, 103, 103, 103, 104, 104, 104, 105, 105, 106, 106, 130, 130, 132, 132, 158, 160, 161, 162, 165, 165, 173, 173, 223, 223, 227, 227, 228, 236, 238, 238, 243, 244, 244, 250], "ζ = 1/2": [23, 28, 31, 32, 34, 39, 40, 40, 41, 43, 45, 45, 47, 48, 50, 51, 51, 52, 53, 53, 54, 54, 57, 58, 58, 59, 60, 60, 62, 63, 64, 67, 68, 68, 71, 72, 74, 76, 80, 84, 85, 86, 87, 87, 88, 90, 93, 93, 100, 101, 101, 102, 103, 104, 104, 105, 105, 107, 108, 108, 130, 130, 132, 132, 158, 159, 161, 162, 164, 165, 174, 174, 222, 225, 225, 228, 229, 237, 238, 239, 239, 242, 247, 254]}, "(0, 0, ζ)": {"ζ = 0": [0, 0, 0, 20, 20, 21, 21, 33, 34, 35, 42, 44, 44, 47, 47, 47, 47, 49, 50, 50, 52, 52, 55, 56, 56, 58, 58, 58, 59, 59, 62, 62, 62, 66, 67, 67, 79, 80, 82, 83, 83, 83, 86, 87, 92, 92, 95, 95, 103, 103, 105, 105, 106, 106, 106, 107, 107, 107, 112, 112, 130, 130, 130, 130, 158, 158, 159, 159, 165, 166, 178, 179, 225, 226, 229, 230, 240, 240, 243, 243, 243, 245, 248, 248], "ζ = 1/4*": [5, 5, 11, 15, 15, 25, 25, 29, 33, 33, 43, 45, 45, 46, 47, 47, 47, 48, 50, 50, 52, 53, 54, 54, 57, 58, 59, 59, 59, 59, 61, 63, 63, 64, 67, 67, 79, 80, 82, 83, 84, 84, 86, 86, 93, 93, 95, 95, 103, 103, 105, 105, 106, 106, 107, 107, 107, 107, 112, 112, 130, 130, 130, 130, 158, 158, 158, 158, 165, 166, 178, 179, 226, 226, 229, 229, 240, 241, 243, 243, 244, 245, 248, 248], "ζ = 1/2": [10, 10, 10, 10, 21, 21, 30, 30, 30, 30, 44, 44, 46, 46, 46, 46, 48, 48, 51, 51, 52, 52, 53, 53, 59, 59, 59, 59, 60, 60, 61, 61, 65, 65, 65, 65, 80, 80, 82, 82, 84, 84, 85, 85, 94, 94, 94, 94, 104, 104, 104, 104, 106, 106, 107, 107, 107, 107, 112, 112, 130, 130, 130, 130, 158, 158, 158, 158, 166, 166, 179, 179, 227, 227, 227, 227, 242, 242, 242, 242, 245, 245, 248, 248]}}, "density_of_states": {"bin_width_cm-1": 20, "percent_of_modes": [1, 8, 23, 13, 12, 14, 5, 3, 7, 0, 0, 9, 6]}, "mean_frequency_cm-1": 104, "mean_frequency_by_element_cm-1": {"Cs": 52, "Mo": 175, "Br": 106}, "debye_temperature_of_the_mean_frequency_K": 200, "widest_gap_cm-1": 43, "branch_groups": [{"branches": 60, "range_cm-1": [0, 112], "kinetic_energy_percent": {"Br": 63, "Cs": 30}}, {"branches": 4, "range_cm-1": [130, 132], "kinetic_energy_percent": {"Br": 90}}, {"branches": 6, "range_cm-1": [158, 166], "kinetic_energy_percent": {"Br": 94}}, {"branches": 2, "range_cm-1": [173, 179], "kinetic_energy_percent": {"Br": 95}}, {"branches": 12, "range_cm-1": [222, 254], "kinetic_energy_percent": {"Mo": 60, "Br": 40}}], "zero_point_energy_meV_per_atom": 19.4, "vibrational_free_energy_meV_per_atom": {"50 K": 17, "100 K": 9, "200 K": -23, "298 K": -67, "600 K": -245, "1000 K": -540}, "vibrational_entropy_J_per_K_mol_atoms": {"50 K": 10.4, "100 K": 22.4, "200 K": 37.7, "298 K": 47.3, "600 K": 64.4, "1000 K": 77.1}, "isochoric_heat_capacity_J_per_K_mol_atoms": {"50 K": 14.0, "100 K": 20.2, "200 K": 23.5, "298 K": 24.2, "600 K": 24.8, "1000 K": 24.9}, "isochoric_specific_heat_at_298_K_J_per_g_K": 0.259, "mean_on_site_force_constant_N_per_m": {"Cs": 23, "Mo": 209, "Br": 68}, "rms_displacement_along_one_axis_at_298_K_Å": {"Cs": 0.168, "Mo": 0.126, "Br": 0.154}, "rms_displacement_along_one_axis_at_0_K_Å": {"Cs": 0.052, "Mo": 0.041, "Br": 0.052}, "rms_displacement_by_axis_at_298_K_Å": {"Cs": {"c": 0.176, "perpendicular to c": 0.165}, "Mo": {"c": 0.134, "perpendicular to c": 0.122}, "Br": {"c": 0.159, "perpendicular to c": 0.151}}}, "structure": {"cell": {"a": 7.562, "c": 18.949}, "sites": [["Cs", "2b", 0, 0, 0.25], ["Cs", "4f", "1/3", "2/3", 0.0732], ["Mo", "4f", "1/3", "2/3", 0.6621], ["Br", "6h", 0.5046, 0.0092, 0.25], ["Br", "12k", 0.17, 0.34, 0.5878]], "relaxed_in": "r²SCAN+U+rVV10 (U = 2.7 eV on Mo)", "starting_structure": "a measured one from the Crystallography Open Database"}, "ground_state": {"method": "r²SCAN+U+rVV10", "program": "dft", "energy_above_hull_meV_per_atom": 0, "magnetic_order": "antiferromagnetic"}, "notes_on_the_results": {"notes": ["The zone's boundary is listed only where a wave doubles the cell. The softest mode there has 56% of its kinetic energy on Br, 31% on Cs and 14% on Mo, and moves the atoms mostly perpendicular to c.", "The forces are those of its calculated antiferromagnetic order at 0 K.", "The remaining notes are on the crystal's structure and ground state.", "A U works against bonds between atoms of Mo or W, and favours moments in their place. In this crystal, atoms of Mo or W have moments, and their polyhedra share edges or faces. Not all such neighbours really bond. But if these do, their moments, their couplings and the gap may be false, and a form with shorter bonds may be more stable.", "The gap in r²SCAN+U+rVV10 may be too narrow, but a U on Mo or W can also open a gap in a crystal that is really a metal."]}, "run_times": {"this_property": ["r²SCAN+U+rVV10 single point, 110 runs (spin-polarised): from 39 s (56 atoms, 12 k-points) to 2.4 min (112 atoms, 6 k-points) on 16 vCPUs (AMD EPYC), summing to 2.8 h.", "PBEsol+U single point, 2 runs (56 atoms, spin-polarised): 17 s (6 k-points) and 40 s (30 k-points) on 16 vCPUs (AMD EPYC).", "PBEsol+U relaxation (56 atoms, 6 k-points, spin-polarised, 5 steps): 30 s on 16 vCPUs (AMD EPYC).", "PBEsol+U single point with band energies, 2 runs (56 atoms, 30 k-points, bands at 29 k-points, spin-polarised): 85 to 97 s each on 16 vCPUs (AMD EPYC).", "PBEsol+U DFPT permittivity and Born charges with their ground state (56 atoms, 8 k-points, further k-points of its own for the field's response, spin-polarised): 1.9 min on 16 vCPUs (AMD EPYC).", "phonopy, phonon spectrum and thermal properties from given force constants (28 atoms): 5 s on 4 vCPUs (AMD EPYC).", "phonopy, phonon density of states from given force constants (28 atoms): 3 s on 4 vCPUs (AMD EPYC).", "phonopy, phonon dispersion from given force constants (28 atoms): 2 s on 4 vCPUs (AMD EPYC).", "Together these used 46 vCPU-hours."]}}